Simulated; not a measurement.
{"formula": "Bi2Ge2Te5", "space_group": "R3m", "property": "effective masses", "method": {"name": "r²SCAN+rVV10 without spin–orbit coupling or phonons, as the bare bands' conductivity masses, averaged over each edge's carriers at 300 K", "program": "The DFT code and BoltzTraP2 26.3.1", "known_error": "In our tests on two lead chalcogenides, of whose gaps spin–orbit coupling takes much, masses without it were about four times the measured ones or more."}, "notes": ["A carrier's mass is the harmonic mean over directions.", "The distance to the next band is the least at one k-point, among the states within 0.1 eV of the edge.", "Coordinates of k are in the reciprocal axes of the conventional cell.", "The remaining notes are on the crystal's structure and ground state.", "Without spin–orbit coupling, the gap in r²SCAN+rVV10 of a compound of Pb, Bi or Po can be far wider than the real one, as it is in PbTe and Bi₂Te₃.", "With spin–orbit coupling a gap in r²SCAN+rVV10 is usually too narrow, so it needn't be nearer the real one than the gap without."], "caution": "Some of these results are doubtful; see the notes after them.", "values": {"electron_mass_mₑ": 0.29, "electron_masses_by_direction_mₑ": {"in the ab plane": 0.26, "along c": 0.37}, "electron_density_of_states_mass_mₑ": 1.4, "effective_density_of_conduction_states_at_300_K_per_cm3": 4.2e+19, "conduction_bottom_at": "near k = (0.38, 0, 1.33)", "distance_to_the_next_conduction_band_eV": 0.05, "hole_mass_mₑ": 1.0, "hole_masses_by_direction_mₑ": {"in the ab plane": 0.77, "along c": 2.5}, "hole_density_of_states_mass_mₑ": 2.2, "effective_density_of_valence_states_at_300_K_per_cm3": 8.3e+19, "valence_top_at": "near k = (0.05, 0.01, 1.2)", "distance_to_the_next_valence_band_eV": 0.49}, "structure": {"cell": {"a": 4.264, "c": 54.364}, "sites": [["Bi", "3a", 0, 0, 0], ["Bi", "3a", 0, 0, 0.4108], ["Ge", "3a", 0, 0, 0.1944], ["Ge", "3a", 0, 0, 0.5936], ["Te", "3a", 0, 0, 0.1099], ["Te", "3a", 0, 0, 0.2999], ["Te", "3a", 0, 0, 0.5025], ["Te", "3a", 0, 0, 0.7045], ["Te", "3a", 0, 0, 0.9013]], "relaxed_in": "r²SCAN+rVV10", "starting_structure": "a calculated one from the Alexandria database"}, "ground_state": {"method": "r²SCAN+rVV10", "program": "dft", "energy_above_hull_meV_per_atom": 48, "magnetic_order": "none"}, "notes_on_the_results": {"notes": ["Spin–orbit coupling, which is left out, takes much of HSE06's gap, so the real masses may be far from these, and even several times lighter.", "With spin–orbit coupling HSE06 leaves little or no gap, so the real crystal may be a semimetal without these band edges.", "The remaining notes are on the crystal's structure and ground state.", "Another structure of this formula, one from the Materials Project in space group P-3m1, lies 12 meV per atom below the crystal."]}, "run_times": {"this_property": ["r²SCAN+rVV10 single point with band energies, 2 runs (9 atoms, 100 k-points): 13 s (bands at 2 k-points) and 21 s (bands at 28 k-points) on 4 vCPUs (AMD EPYC).", "r²SCAN+rVV10 single point with band energies, 5 runs (9 atoms, 100 k-points): from 25 s (bands at 255 k-points) to 33 s (bands at 245 k-points) on 16 vCPUs (AMD EPYC), summing to 2.4 min.", "BoltzTraP2, band interpolation and Boltzmann transport (9 atoms, 4 bands, 665 irreducible k-points): 14 s on 4 vCPUs (Intel Xeon).", "Together these used 41 vCPU-minutes."]}}